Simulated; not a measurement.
{"formula": "PaPSe", "space_group": "I4/mmm", "property": "orbital make-up of the electronic states", "method": {"name": "r²SCAN, with Löwdin's projections of the states", "program": "our DFT code", "known_error": "In our tests on 61 crystals, our DFT code and VASP agreed within 0.05 eV on a centre and 1 point on a share nine times in ten, but another choice of orbitals often changes a share by 10 to 60% of itself, and typically moves a centre by 0.1 eV, or by 0.3 for an early metal's d and 0.7 for a metal's p."}, "notes": ["Our DFT code projects the states on free atoms' orbitals, made orthogonal by Löwdin's method, and our own script averages over energy, so counts and shares are approximate.", "A shell's centre is the mean energy of the middle 80% of its filled states, over all its element's atoms, and its marks are the means around their 10% and 90% points. Its count includes its share of the bonds, so a formally empty shell has one too.", "Energies are from the Fermi level, and states are counted down to −12 eV, or −17 for Pa 6d, P 3p and Se 4p. A shell may have gaps between its marks, so its centre is a mean and needn't be a level. Weight in a distant band can pull a mark far out, and the centre too.", "In reality the 5f states of Pa are much changed by spin–orbit coupling and by correlation, which are left out, so their figures are only a rough guide.", "Densities of states are of both spins, and are converged to about 5%, except beside narrow peaks and in dips. Those at the Fermi level are averaged over about 0.1 eV, so beside a steep edge they take in its tail.", "The rest of the states lies in shells that aren't named, such as most elements' outer s, or in no orbital, as between the atoms. Most metals' empty p shells aren't projected on, so their neighbours' counts and shares take in part of that weight.", "The d shell of Pa is wide enough to take in part of the neighbours' states, so its weight in the filled states and at the Fermi level can be too high.", "These states are calculated without spin–orbit coupling, which would split Se 4p.", "The remaining notes are on the crystal's structure and ground state.", "Few compounds of Pa have been made, so a missing competing phase is likelier than usual.", "DFT can miss strong correlation in the 5f bands of protactinium, so the real states at the Fermi level may be quite different."], "caution": "The crystal's structure or ground state is in some doubt; see the notes after the results.", "values": {"filled_shells": {"Pa 6d": {"electrons_per_atom": 2.8, "centre_eV": null, "lower_mark_eV": null, "upper_mark_eV": -2.0}, "Pa 5f": {"electrons_per_atom": 1.8, "centre_eV": -1.68, "lower_mark_eV": -4.4, "upper_mark_eV": -0.1}, "P 3p": {"electrons_per_atom": 3.2, "centre_eV": -3.72, "lower_mark_eV": -6.4, "upper_mark_eV": -1.5}, "Se 4p": {"electrons_per_atom": 4.3, "centre_eV": -3.96, "lower_mark_eV": -5.7, "upper_mark_eV": -2.4}}, "states_at_the_fermi_level_per_eV_per_atom": 0.69, "mean_states_per_eV_per_atom_in_ranges_from_the_fermi_level": {"−1.5 to 0 eV": 0.35, "−0.3 to 0 eV": 0.63, "0 to 0.3 eV": 1.1, "0 to 1.5 eV": 2.59}, "shares_at_the_fermi_level_percent": {"Pa 5f": 77, "Pa 6d": 13, "P 3p": 6, "Se 4p": 2, "the rest": 3}, "states_at_the_fermi_level_per_eV_per_atom_of_its_element": {"Pa 6d": 0.27, "Pa 5f": 1.59, "P 3p": 0.12, "Se 4p": 0.034}}, "structure": {"cell": {"a": 3.989, "c": 16.044}, "sites": [["Pa", "4e", 0, 0, 0.1203], ["P", "4c", 0, 0.5, 0], ["Se", "4e", 0, 0, 0.3146]], "relaxed_in": "r²SCAN", "starting_structure": "a calculated one from the Alexandria database"}, "ground_state": {"method": "r²SCAN", "program": "our DFT code", "energy_above_hull_meV_per_atom": 13, "magnetic_order": "antiferromagnetic", "kind_of_order_is_decided_in_this_method": false}, "notes_on_the_results": {"notes": ["Part of Pa 6d lies far down, among the s bands, which pull its lower mark down to −12.3 eV, and can pull its centre too, which comes out at −5.23 eV, so neither is given as a value.", "Within 1.5 eV of the Fermi level the density of states, per eV and atom and averaged over about 0.1 eV, is highest (4.83) at +0.90 eV. It stays above half of that from +0.53 to +1.23 eV. Within 1.5 eV of the Fermi level it is lowest (0.17) at −1.20 eV.", "The remaining notes are on the crystal's structure and ground state.", "Learned potentials relaxed some other structures of this formula and put them higher, and DFT didn't calculate them, so one may still be lower.", "The magnetic order is undecided, since the lowest states are too close to rank with confidence. Only some starts reach its moments, and DFT often gives such a metal moments that the real one lacks, so this one's may not be real.", "Spin–orbit coupling takes the ground state's density of states at the Fermi level from 0.69 to 1.04 per eV per atom. So large a change may come from a sharp peak, and is then unreliable.", "The moments vanish in a run with spin–orbit coupling, so the magnetic order that is given may exist only without it."]}, "run_times": {"this_property": ["Our DFT code, r²SCAN single point with density of states (12 atoms, 405 k-points, 2,601-point k-mesh for the density of states, spin-polarised): 7.6 min on 16 vCPUs (Intel Xeon)."]}}